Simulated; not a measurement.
{"material": "amorphous Ni₆₃Zr₃₇", "nominal_atomic_percent": {"Ni": 63.0, "Zr": 37.0}, "how_its_cells_were_made": "The learned potential PET-MAD-S 1.6 cooled 6 melts of about 100 atoms (starting temperature 1900 to 2100 K) at 15 to 16 K/ps, with its pressure corrected to DFT's, to 45% of their starting temperature, and then to 300 K in a few ps. VASP, in r²SCAN at one k-point, without spin, then relaxed each glass's atoms and volume at 0 K. So fast a quench leaves more disorder than a real glass has, and the composition may really crystallise or unmix.", "cell": "Number 5 of 6. One cell's values scatter about the glass's.", "atoms_in_the_cell": {"Ni": 63, "Zr": 37}, "structure": {"method": "A learned potential's quench, relaxed in r²SCAN by VASP.", "cubic_cell_side_angstrom": 11.39, "positions_angstrom": {"Ni": [[7.15, 3.23, 5.85], [7.58, 7.52, 0.74], [9.53, 9.3, 0.96], [9.71, 2.65, 5.16], [6.69, 9.2, 10.07], [4.39, 4.71, 0.01], [6.96, 3.64, 3.19], [10.13, 0.24, 5.59], [3.37, 9.71, 7.65], [3.33, 7.39, 11.16], [0.28, 10.05, 1.79], [3.2, 1.73, 2.41], [9.56, 10.68, 3.11], [4.77, 4.45, 6.52], [8.57, 10.52, 9.13], [9.57, 6.72, 7.98], [6.35, 10.8, 3.3], [6.55, 0.33, 9.71], [10.86, 0.35, 8.13], [4.46, 11.02, 1.68], [5.67, 5.93, 1.94], [5.9, 8.08, 5.92], [1.72, 9.26, 10.77], [11.29, 4.57, 5.11], [1.65, 6.24, 4.78], [6.35, 0.57, 5.67], [10.86, 9.59, 4.88], [7.86, 9.1, 2.62], [10.04, 0.7, 1.15], [8.06, 5.52, 10.0], [2.34, 4.45, 6.26], [3.75, 2.85, 9.58], [5.76, 1.57, 2.42], [2.53, 7.76, 8.84], [0.44, 2.34, 1.54], [2.81, 9.06, 1.54], [7.96, 3.4, 8.68], [0.09, 1.79, 10.62], [7.94, 1.98, 1.39], [9.87, 3.25, 0.43], [8.61, 4.83, 4.69], [1.42, 3.66, 8.8], [1.2, 8.3, 6.47], [4.08, 7.51, 3.87], [1.65, 5.87, 10.39], [9.5, 5.75, 0.8], [3.98, 0.48, 6.62], [2.38, 10.92, 3.29], [8.1, 6.98, 5.89], [10.45, 2.73, 8.61], [11.34, 6.15, 2.96], [5.97, 4.15, 9.73], [7.61, 8.35, 7.81], [5.05, 7.89, 8.43], [1.13, 9.77, 8.53], [0.43, 4.86, 1.07], [0.13, 7.79, 9.44], [2.43, 1.46, 4.88], [3.12, 2.54, 7.24], [4.24, 0.47, 9.03], [4.43, 3.82, 2.29], [10.22, 8.36, 3.0], [3.68, 5.04, 4.37]], "Zr": [[0.22, 7.55, 0.7], [0.51, 2.43, 6.48], [8.37, 6.59, 2.88], [1.55, 8.5, 3.7], [6.03, 5.65, 4.58], [10.86, 10.54, 10.49], [8.04, 1.29, 3.89], [10.2, 9.32, 7.44], [3.63, 5.23, 8.84], [5.94, 10.29, 7.66], [8.51, 1.13, 7.18], [9.94, 3.76, 2.81], [1.84, 0.95, 8.97], [6.69, 5.84, 7.71], [1.49, 10.83, 6.14], [4.76, 2.47, 4.66], [5.73, 6.81, 10.62], [7.21, 4.28, 0.7], [7.33, 10.78, 0.73], [9.44, 4.45, 7.02], [4.27, 9.81, 10.52], [8.98, 7.97, 10.1], [5.39, 8.52, 2.01], [7.92, 9.59, 5.1], [0.17, 0.86, 3.51], [2.92, 6.07, 1.9], [2.05, 0.2, 0.73], [8.73, 1.6, 10.27], [5.71, 2.31, 7.85], [1.75, 3.67, 3.49], [3.58, 7.22, 6.36], [0.85, 5.99, 7.6], [5.09, 1.77, 0.03], [4.42, 10.16, 4.71], [2.18, 3.44, 0.07], [10.51, 7.01, 5.24], [10.65, 4.91, 10.03]]}}, "density": {"method": "The volume that VASP's r²SCAN gave after the learned potential's quench.", "known_error": "Against 31 measured amorphous metals it was 3% high on average, and its root-mean-square error in a change was 9%.", "g_per_cm3": 7.95}, "resistivity": {"method": "Calculated by the Kubo–Greenwood formula, in r²SCAN without spin, by our plane-wave PAW DFT code, at 500 eV on a shifted 3×3×3 mesh. The formula's delta function is broadened to a half-width of 0.1 eV at 1/e of its height. The conductivity is averaged over the axes. The structure is VASP's relaxed one, with no thermal motion, so the temperature enters only by the Fermi function. Spin–orbit coupling, localisation beyond the cell, and a real sample's impurities, voids and surfaces are left out.", "known_error": "It narrowly missed our bar on 93 measured amorphous metals with under 40% of Mn, Fe and Co. It was about 10% low on average, and the root-mean-square error of the logarithm was 26% (32% among films), against 53% for one constant. By a split made afterwards, the 71 that are based on transition metals give 21% against 28%, with 83% of clearly different pairs in the right order, where our bar is 85%. All ten that measure over 300 µΩ cm came out at 0.4 to 0.7 of that. Only one of the 93 held nitrogen, and none was a boride or phosphide of an early transition metal.", "at_300_k_microohm_cm": 170.0, "at_other_broadenings_microohm_cm": {"0.05 eV": 167.0, "0.2 eV": 167.0, "0.4 eV": 163.0}, "notes_on_the_results": {"cautions": ["Among the checked alloys that were calculated at 100 to 200 µΩ cm, one constant did as well as this method (22%), so a small difference from another such alloy may not be real."]}}, "density_of_states": {"method": "Our sums over the same levels, in r²SCAN without spin, by our plane-wave PAW DFT code, each broadened by exp(−x²/s²) with s = 0.15 eV, and counting both spins.", "known_error": "It wasn't checked against measurements. A measured Sommerfeld coefficient is larger than the bare one, by the electrons' coupling to vibrations and spins.", "at_the_fermi_level_per_ev_and_atom": 0.74}, "run_times": ["r²SCAN ground state and Kubo–Greenwood sums in our DFT code (100 atoms): 311 s on 16 vCPUs (AMD EPYC)."]}